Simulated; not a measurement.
{"stack_from_the_bottom_up": "Al-terminated CuAl2(110) | 6 atomic planes of TiN(001) | Al-terminated CuAl2(110)", "subject": "The electrical resistance and the adhesion of a thin crystalline layer between two conductors, as at the floor of a via in a chip's wiring.", "series": ["Conductors on both sides of 6 atomic planes of TiN(001) (what changes is the conductor, and with it the match of the lattices)", "Films of TiN(001) between two crystals of Al-terminated CuAl2(110) (what changes is the film's thickness)"], "method": {"structure": "Plane-wave PAW r²SCAN in our DFT code, at 0 K, with a smooth cutoff centred on 510 eV and no spin–orbit coupling. The slab has 310 atoms and 104 Å², with vacuum beyond it and a dipole correction. Its crystals share one plane lattice, at which each bulk was relaxed along the normal. Each lead's outer planes keep that bulk's spacing, and the upper ones move as one block. The rest was relaxed with 8 k-points in the plane and 0.2 eV of Gaussian smearing, without spin.", "search": "The learned potentials PET-MAD-XS and PET-MAD proposed forms, in 1,845 relaxations and short anneals. Those varied each crystal's translation and twin, and the number of each lead's atoms at its face (by whole formula units), which come from or go to its bulk. The first, independent searches ended 0.24 and 0.32 J/m² over PET-MAD's lowest, and others went on from their forms, so a lower one may well exist. r²SCAN relaxed 9 forms, and the lowest that kept both leads' crystals whole is given, whose start PET-MAD had put 0.03 J/m² over its own. The faces, their terminations and orientation, and the repeat were chosen, and not searched. The interfaces were kept sharp, so mixing and reaction weren't tried.", "resistance": "Landauer transmission at zero bias between two semi-infinite perfect crystals, from plane-wave PAW DFT in our DFT code, in r²SCAN, PBEsol and LAK (the meta-GGA of Lebeda, Aschebrock and Kümmel), all on one structure. The junction's potential comes from a slab of 460 atoms, with about 15 Å or more of each crystal, k-points that span 38 Å or more, a Gaussian smearing of 0.1 eV and no search for lower electronic states. Each crystal's potential comes from a bulk run of its own. The plane waves fade out smoothly around 510 eV in r²SCAN, 480 eV in PBEsol and 570 eV in LAK. The conductance per area, G, is averaged over the electrons' energies at 300 K, with the atoms at rest, and is summed over 50 inequivalent k-points in r²SCAN, on a fixed mesh of 12×8. With G₁ and G₂ the perfect crystals' ballistic conductances, the specific resistance is 1/G − (1/G₁ + 1/G₂)/2, a formula that takes the arriving electrons' directions to be randomised. 1 fΩ m² is 10⁻¹⁵ Ω m².", "adhesion": "The work of adhesion parts two materials. A bare lead is left with a perfect, pure face, for which any atoms come from or go to its bulk, and a film stays on its other side. The stack has the same layers from both ends, so only its upper side was parted. Each half keeps the stack's plane lattice, and was shaken and relaxed by r²SCAN, with no search for reconstructions. The energies are single points with 18 k-points and 0.15 eV of smearing, extrapolated to none, each with a search for lower electronic states, which tries other magnetic orders in r²SCAN only. PBEsol and RPBE use r²SCAN's structures, scaled evenly to their own mean volume of the two leads."}, "checks_and_errors": {"resistance": "This method missed its lab check. On sharp joins of 27 pairs of elemental metals, the main method differed from the resistances measured in cold, mostly sputtered multilayers by a factor of 1.8 on average, with 16 too high, and several off by over threefold. A magnet counted by a quarter of the sum of its two spins' resistances. Without the 4 pairs that mix most in those samples the mean factor was 1.6. Where two pairs' measurements differ by over 75%, it ordered them rightly 83% of the time. Through a layer of h-BN it was many orders of magnitude under the one measurement, whose transferred sheet may not have been in clean contact. We found no usable measurement for a conducting liner, a residue or a compound's join. As a second code, SIESTA with TBtrans repeated 88 of our smaller junctions in PBEsol, on the same structures and by the same formula. Of those, 53 had a liner or residue, and 81 were drawn at random. It gave no result on 2 more. It hadn't finished 2 more. Our DFT code's whole resistance differed from SIESTA's by a median 1.9%, and by at most 17%.", "adhesion": "Works of adhesion missed our lab check, on 12 similar pairs, nearly all with Cu. Clean cells at 0 K differed from the measurements, most of which were made hot, by 99% of their size on average (10 too high).", "our_tests_of_these_stacks": "In 12 stacks, longer leads with refined k-points moved the resistance by under 4%, but by 9% through graphene. In eight, denser k-points moved the work by under 1%. Relaxing 4 Å more of each lead moved the work by up to 3%, and the resistance by up to 4% in six joins and by 5, 9 and 21% through three crystalline films. In 11 such stacks drawn at random, a search of twice the effort from another seed found a form over 0.01 J/m² lower once, by 0.08 J/m². The match matters more: Mo(001) | TiN(001) | Mo(001) had about three times the resistance and twice the adhesion with Mo[100] along TiN[110], atom for atom, as with their cube axes aligned, at 8:9 cells. ", "limits": "The film has no vacancies or grain boundaries, and its atoms are at rest, so it lacks a real film's own resistivity, and its resistance needn't rise with its thickness. A real liner is often amorphous, off its formula or oxidised. A small repeat has no widely spaced misfit dislocations, and fixes the crystals' orientation and strain."}, "layers_in_r²SCAN": {"lower CuAl2": {"crystal": "θ phase", "surface_cells": 5, "principal_strains_in_the_plane_percent": [1.5, 0.3], "strain_along_the_normal_percent": -0.8}, "TiN": {"crystal": "rock salt", "surface_cells": 12, "principal_strains_in_the_plane_percent": [-0.7, -2.8], "height_from_its_lowest_atom_to_its_highest_A": 10.9, "mean_and_largest_distance_of_an_atom_from_its_crystal's_site_A": [0.04, 0.16], "least_angle_between_its_closest_rows_of_metal_atoms_and_those_of_the_crystal_below_deg": 16}, "upper CuAl2": {"crystal": "θ phase", "surface_cells": 5, "principal_strains_in_the_plane_percent": [1.5, 0.3], "strain_along_the_normal_percent": -0.8, "least_angle_between_its_closest_rows_of_metal_atoms_and_those_of_the_crystal_below_deg": 16}, "atoms_added_to_the_lower_and_the_upper_lead's_perfect_face": [3, 3]}, "resistance": {"by_method": {"r²SCAN": {"specific_resistance_fOhm_m2": 3.4, "conductance_per_fOhm_m2": 0.2212, "perfect_crystal's_ballistic_conductance_per_fOhm_m2": 0.893, "percent_of_channels_reflected": 75.2, "change_in_the_resistance_on_every_other_k_point_percent": -0.1}, "PBEsol": {"specific_resistance_fOhm_m2": 3.2, "conductance_per_fOhm_m2": 0.2333, "perfect_crystal's_ballistic_conductance_per_fOhm_m2": 0.923, "percent_of_channels_reflected": 74.7, "change_in_the_resistance_on_every_other_k_point_percent": -1.4}, "LAK": {"specific_resistance_fOhm_m2": 3.48, "conductance_per_fOhm_m2": 0.2162, "perfect_crystal's_ballistic_conductance_per_fOhm_m2": 0.876, "percent_of_channels_reflected": 75.3, "change_in_the_resistance_on_every_other_k_point_percent": 0.8}}, "range_across_methods_as_percent_of_their_mean": 8.4, "what_it_adds_to_a_via_of_10_by_10_nm_in_r²SCAN_ohm": 34.0}, "adhesion": {"TiN | upper CuAl2": {"work_of_adhesion_J_m2": {"r²SCAN": 1.17, "PBEsol": 1.3, "RPBE": 0.71}, "work_functions_of_the_parted_faces_in_r²SCAN_eV": {"lower half": 2.75, "upper half": 4.38}}}, "other_low_forms": [{"r²SCAN_energy_over_the_given_form_J_m2": 0.012, "r²SCAN_specific_resistance_fOhm_m2": 3.39, "doubts": ["Some of these results are doubtful; see the notes after them."], "notes_on_the_results": {"doubts": ["In r²SCAN: a crystal's potential in the slab strays from its bulk's by over 0.15 eV somewhere, so the slab may be too short."]}}], "with_copper_for_comparison": {"Cu(111) | 6 atomic planes of TiN(001) | Cu(111)": {"specific_resistance_fOhm_m2": {"r²SCAN": 2.37, "PBEsol": 2.34, "LAK": 2.36}, "work_of_adhesion_J_m2": {"r²SCAN": 1.31, "PBEsol": 1.42, "RPBE": 0.71}}}, "bonds_and_charges_in_r²SCAN": {"lower CuAl2 | TiN": {"spacing_of_the_two_first_layers_A": 2.12, "their_ranges_of_heights_A": [0.91, 0.23], "pairs_of_the_two_materials": {"Al-N": {"shortest_A": 1.86, "within_2.3_A": {"per_nm2": 5.8, "mean_A": 2.02}}, "Al-Ti": {"shortest_A": 2.73, "within_3.19_A": {"per_nm2": 23.1, "mean_A": 2.99}}, "Cu-N": {"shortest_A": 1.95, "within_2.44_A": {"per_nm2": 1.9, "mean_A": 1.96}}, "Cu-Ti": {"shortest_A": 2.67, "within_3.32_A": {"per_nm2": 15.4, "mean_A": 2.97}}}, "atoms_at_the_interface": {"lower CuAl2": {"Al": {"atoms": 7}, "Cu": {"atoms": 2}}, "TiN": {"Ti": {"atoms": 12}, "N": {"atoms": 12}}}}, "TiN | upper CuAl2": {"spacing_of_the_two_first_layers_A": 2.12, "their_ranges_of_heights_A": [0.23, 0.91], "pairs_of_the_two_materials": {"N-Al": {"shortest_A": 1.86, "within_2.3_A": {"per_nm2": 5.8, "mean_A": 2.02}}, "N-Cu": {"shortest_A": 1.95, "within_2.44_A": {"per_nm2": 1.9, "mean_A": 1.96}}, "Ti-Al": {"shortest_A": 2.73, "within_3.19_A": {"per_nm2": 23.1, "mean_A": 2.99}}, "Ti-Cu": {"shortest_A": 2.67, "within_3.32_A": {"per_nm2": 15.4, "mean_A": 2.97}}}, "atoms_at_the_interface": {"TiN": {"Ti": {"atoms": 12}, "N": {"atoms": 12}}, "upper CuAl2": {"Al": {"atoms": 7}, "Cu": {"atoms": 2}}}}, "the leads' deeper relaxed planes": {"lower CuAl2": {"Al": {"atoms": 20}, "Cu": {"atoms": 10}}, "upper CuAl2": {"Al": {"atoms": 20}, "Cu": {"atoms": 10}}}}, "notes": ["In r²SCAN, PBEsol and LAK: a crystal's potential in the slab strays from its bulk's by over 0.15 eV somewhere, so the slab may be too short."], "structure": {"about": "The relaxed slab. Its first 35 atoms and its next 35 are perfect crystal, which the lower and the upper lead continue.", "cell_A": [[8.3926, 0.0, 0.0], [-4.0501, 12.3561, 0.0], [0.0, 0.0, 49.0]], "atoms_A": [["Al", 5.04, 8.593, 10.711], ["Al", 0.756, 1.179, 10.711], ["Al", 0.815, 6.122, 10.711], ["Al", 0.873, 11.064, 10.711], ["Al", 4.982, 3.65, 10.711], ["Al", 2.285, 8.647, 9.357], ["Al", 6.394, 1.234, 9.357], ["Al", -1.94, 6.176, 9.357], ["Al", -1.882, 11.118, 9.357], ["Al", 2.227, 3.705, 9.357], ["Al", 3.628, 11.01, 9.357], ["Al", -0.656, 3.596, 9.357], ["Al", -0.597, 8.538, 9.357], ["Al", 3.511, 1.125, 9.357], ["Al", 3.57, 6.067, 9.357], ["Al", 0.873, 11.064, 8.004], ["Al", 4.982, 3.65, 8.004], ["Al", 5.04, 8.593, 8.004], ["Al", 0.756, 1.179, 8.004], ["Al", 0.815, 6.122, 8.004], ["Cu", 0.844, 8.593, 7.256], ["Cu", 4.953, 1.179, 7.256], ["Cu", 5.011, 6.122, 7.256], ["Cu", -3.323, 11.064, 7.256], ["Cu", 0.786, 3.65, 7.256], ["Cu", 2.928, 7.357, 7.248], ["Cu", 2.986, 12.3, 7.248], ["Cu", -1.298, 4.886, 7.248], ["Cu", -1.24, 9.828, 7.248], ["Cu", 2.869, 2.415, 7.248], ["Al", 2.957, 9.828, 6.5], ["Al", 7.065, 2.415, 6.5], ["Al", -1.269, 7.357, 6.5], ["Al", -1.21, 12.3, 6.5], ["Al", 2.898, 4.886, 6.5], ["Al", -1.291, 7.874, 37.372], ["Al", 2.818, 0.46, 37.372], ["Al", 2.876, 5.403, 37.372], ["Al", 2.935, 10.345, 37.372], ["Al", 7.043, 2.932, 37.372], ["Al", 1.464, 7.82, 38.726], ["Al", 5.573, 0.406, 38.726], ["Al", 5.631, 5.348, 38.726], ["Al", -2.703, 10.291, 38.726], ["Al", 1.406, 2.877, 38.726], ["Al", 0.121, 5.457, 38.726], ["Al", 0.179, 10.4, 38.726], ["Al", 4.288, 2.986, 38.726], ["Al", 4.346, 7.928, 38.726], ["Al", 0.062, 0.515, 38.726], ["Al", 2.876, 5.403, 40.08], ["Al", 2.935, 10.345, 40.08], ["Al", 7.043, 2.932, 40.08], ["Al", -1.291, 7.874, 40.08], ["Al", 2.818, 0.46, 40.08], ["Cu", 2.847, 2.932, 40.828], ["Cu", 2.905, 7.874, 40.828], ["Cu", 7.014, 0.46, 40.828], ["Cu", -1.32, 5.403, 40.828], ["Cu", -1.262, 10.345, 40.828], ["Cu", 0.763, 4.167, 40.835], ["Cu", 0.822, 9.11, 40.835], ["Cu", 4.93, 1.696, 40.835], ["Cu", 4.989, 6.638, 40.835], ["Cu", -3.345, 11.581, 40.835], ["Al", 0.792, 6.638, 41.583], ["Al", 0.851, 11.581, 41.583], ["Al", 4.96, 4.167, 41.583], ["Al", 5.018, 9.11, 41.583], ["Al", 0.734, 1.696, 41.583], ["Ti", -3.331, 11.865, 18.742], ["Ti", 7.042, 1.675, 18.76], ["Ti", 5.069, 3.724, 18.739], ["Ti", 2.902, 5.879, 18.823], ["Ti", 0.841, 7.887, 18.759], ["Ti", -1.245, 9.869, 18.675], ["Ti", 2.845, 1.645, 18.78], ["Ti", 0.675, 3.722, 18.727], ["Ti", -1.299, 5.734, 18.777], ["Ti", 5.013, 7.863, 18.81], ["Ti", 2.938, 9.847, 18.819], ["Ti", 0.871, 11.869, 18.739], ["N", 0.751, 1.637, 18.591], ["N", 7.068, 3.701, 18.713], ["N", 4.988, 5.786, 18.658], ["N", 2.92, 7.858, 18.804], ["N", 0.85, 9.879, 18.735], ["N", -1.23, 11.932, 18.765], ["N", 2.873, 3.726, 18.73], ["N", 0.811, 5.795, 18.632], ["N", -1.267, 7.822, 18.804], ["N", 5.04, 9.867, 18.729], ["N", 2.968, 11.923, 18.619], ["N", 4.938, 1.645, 18.605], ["Ti", 0.757, 1.648, 20.794], ["Ti", 7.072, 3.702, 20.863], ["Ti", 4.994, 5.769, 20.833], ["Ti", 2.917, 7.839, 20.919], ["Ti", 0.825, 9.887, 20.877], ["Ti", -1.228, 11.936, 20.863], ["Ti", 2.869, 3.715, 20.814], ["Ti", 0.802, 5.771, 20.823], ["Ti", -1.268, 7.834, 20.895], ["Ti", 5.063, 9.885, 20.874], ["Ti", 2.968, 11.946, 20.829], ["Ti", 4.934, 1.648, 20.796], ["N", 0.774, 3.709, 20.807], ["N", -1.299, 5.769, 20.836], ["N", 5.024, 7.828, 20.864], ["N", 2.944, 9.894, 20.843], ["N", 0.871, 11.945, 20.824], ["N", 2.846, 1.647, 20.825], ["N", 2.898, 5.776, 20.856], ["N", 0.821, 7.83, 20.845], ["N", -1.252, 9.884, 20.817], ["N", -3.328, 11.945, 20.822], ["N", 7.043, 1.64, 20.808], ["N", 4.971, 3.709, 20.814], ["Ti", 0.776, 3.708, 22.956], ["Ti", -1.299, 5.77, 22.957], ["Ti", 5.02, 7.83, 22.997], ["Ti", 2.945, 9.891, 22.959], ["Ti", 0.877, 11.948, 22.978], ["Ti", 2.846, 1.647, 22.941], ["Ti", 2.895, 5.767, 22.956], ["Ti", 0.822, 7.83, 22.993], ["Ti", -1.252, 9.889, 22.986], ["Ti", -3.332, 11.945, 22.962], ["Ti", 7.044, 1.645, 22.93], ["Ti", 4.967, 3.707, 22.971], ["N", 0.796, 5.769, 22.981], ["N", -1.274, 7.829, 22.999], ["N", 5.045, 9.891, 23.015], ["N", 2.968, 11.948, 22.975], ["N", 4.945, 1.648, 22.955], ["N", 2.872, 3.709, 22.96], ["N", 2.92, 7.828, 23.021], ["N", 0.845, 9.888, 23.011], ["N", -1.229, 11.946, 22.98], ["N", 0.748, 1.647, 22.963], ["N", 7.068, 3.708, 22.974], ["N", 4.997, 5.769, 22.986], ["Ti", 0.798, 5.77, 25.127], ["Ti", -1.274, 7.83, 25.112], ["Ti", 5.042, 9.892, 25.152], ["Ti", 2.976, 11.948, 25.121], ["Ti", 4.946, 1.648, 25.096], ["Ti", 2.871, 3.707, 25.09], ["Ti", 2.917, 7.829, 25.126], ["Ti", 0.847, 9.89, 25.141], ["Ti", -1.234, 11.946, 25.104], ["Ti", 0.748, 1.647, 25.123], ["Ti", 7.066, 3.707, 25.085], ["Ti", 4.993, 5.767, 25.125], ["N", 0.821, 7.828, 25.122], ["N", -1.252, 9.889, 25.128], ["N", -3.325, 11.946, 25.108], ["N", 7.041, 1.647, 25.067], ["N", 4.968, 3.708, 25.084], ["N", 2.897, 5.768, 25.101], ["N", 2.945, 9.89, 25.12], ["N", 0.872, 11.948, 25.102], ["N", 2.849, 1.649, 25.071], ["N", 0.773, 3.71, 25.062], ["N", -1.303, 5.768, 25.097], ["N", 5.018, 7.83, 25.109], ["Ti", 0.825, 7.822, 27.268], ["Ti", -1.241, 9.889, 27.287], ["Ti", -3.324, 11.948, 27.253], ["Ti", 7.024, 1.652, 27.209], ["Ti", 4.961, 3.702, 27.187], ["Ti", 2.892, 5.766, 27.259], ["Ti", 2.936, 9.889, 27.288], ["Ti", 0.871, 11.958, 27.219], ["Ti", 2.868, 1.65, 27.206], ["Ti", 0.776, 3.698, 27.163], ["Ti", -1.301, 5.769, 27.25], ["Ti", 5.014, 7.835, 27.219], ["N", 0.847, 9.89, 27.258], ["N", -1.228, 11.948, 27.259], ["N", 0.749, 1.643, 27.24], ["N", 7.062, 3.709, 27.218], ["N", 4.992, 5.768, 27.247], ["N", 2.919, 7.828, 27.275], ["N", 2.972, 11.948, 27.261], ["N", 4.945, 1.653, 27.266], ["N", 2.873, 3.708, 27.237], ["N", 0.796, 5.762, 27.226], ["N", -1.277, 7.828, 27.268], ["N", 5.043, 9.897, 27.274], ["Ti", 0.849, 9.892, 29.302], ["Ti", -1.227, 12.024, 29.344], ["Ti", 0.756, 1.691, 29.263], ["Ti", 7.074, 3.674, 29.273], ["Ti", 4.993, 5.803, 29.306], ["Ti", 3.019, 7.815, 29.355], ["Ti", 2.974, 12.028, 29.341], ["Ti", 4.938, 1.668, 29.408], ["Ti", 2.853, 3.651, 29.323], ["Ti", 0.792, 5.658, 29.259], ["Ti", -1.376, 7.813, 29.344], ["Ti", 5.044, 9.862, 29.322], ["N", 0.873, 11.961, 29.318], ["N", 2.844, 1.658, 29.348], ["N", 0.774, 3.679, 29.278], ["N", -1.294, 5.751, 29.424], ["N", 5.018, 7.836, 29.37], ["N", 2.942, 9.899, 29.491], ["N", 7.047, 1.67, 29.354], ["N", 4.961, 3.715, 29.278], ["N", 2.883, 5.742, 29.451], ["N", 0.82, 7.811, 29.352], ["N", -1.244, 9.893, 29.477], ["N", -3.324, 11.97, 29.464], ["Al", -1.269, 5.591, 31.465], ["Al", -1.206, 10.138, 31.497], ["Al", 2.847, 5.536, 31.504], ["Al", 2.894, 10.145, 31.503], ["Al", 7.059, 2.862, 32.108], ["Cu", 0.728, 4.267, 32.284], ["Cu", -1.24, 7.855, 32.464], ["Cu", 2.847, 0.292, 32.347], ["Cu", 2.876, 7.851, 32.442], ["Cu", 7.043, 0.312, 32.385], ["Cu", 4.995, 6.447, 32.358], ["Cu", 2.892, 3.076, 32.313], ["Cu", 0.831, 9.449, 32.578], ["Cu", 4.938, 1.69, 32.41], ["Al", 5.021, 9.071, 32.933], ["Al", 0.865, 1.71, 32.997], ["Al", 0.808, 6.488, 33.509], ["Al", 0.882, 11.705, 33.595], ["Al", 4.903, 4.139, 33.564], ["Al", -0.603, 9.087, 34.565], ["Al", 3.452, 1.692, 34.457], ["Al", 3.546, 6.564, 34.511], ["Al", 3.641, 11.524, 34.526], ["Al", -0.647, 4.139, 34.496], ["Al", -2.028, 6.571, 34.476], ["Al", -2.012, 11.5, 34.442], ["Al", 2.165, 4.195, 34.499], ["Al", 2.293, 9.185, 34.566], ["Al", 6.384, 1.692, 34.527], ["Al", 0.822, 6.633, 36.081], ["Al", 0.864, 11.571, 36.144], ["Al", 4.942, 4.173, 36.135], ["Al", 4.989, 9.166, 35.736], ["Al", 0.714, 1.682, 35.703], ["Cu", 0.755, 4.127, 36.61], ["Cu", 0.821, 9.086, 36.651], ["Cu", 4.916, 1.697, 36.63], ["Cu", 5.006, 6.694, 36.599], ["Cu", -3.341, 11.609, 36.603], ["Cu", -1.317, 5.41, 36.614], ["Cu", -1.287, 10.331, 36.609], ["Cu", 2.81, 2.882, 36.615], ["Cu", 2.938, 7.894, 36.649], ["Cu", 7.036, 0.501, 36.655], ["Cu", 5.008, 3.959, 31.234], ["Al", -3.324, 11.782, 31.52], ["Cu", 0.873, 11.772, 31.262], ["Al", 0.819, 7.578, 31.195], ["Al", 4.963, 5.944, 16.618], ["Al", 4.9, 1.398, 16.586], ["Al", 0.847, 6.0, 16.579], ["Al", 0.8, 1.39, 16.579], ["Al", 5.026, 8.671, 15.973], ["Cu", 2.965, 7.265, 15.796], ["Cu", 4.933, 3.68, 15.618], ["Cu", 0.846, 11.243, 15.737], ["Cu", 0.819, 3.684, 15.641], ["Cu", -3.349, 11.222, 15.699], ["Cu", -1.301, 5.087, 15.725], ["Cu", 0.802, 8.458, 15.768], ["Cu", 2.863, 2.087, 15.505], ["Cu", -1.245, 9.844, 15.673], ["Al", 7.066, 2.464, 15.15], ["Al", 2.829, 9.825, 15.086], ["Al", 2.886, 5.044, 14.571], ["Al", -1.24, 12.187, 14.488], ["Al", -1.21, 7.394, 14.519], ["Al", 4.296, 2.445, 13.517], ["Al", 0.242, 9.84, 13.625], ["Al", 0.147, 4.966, 13.571], ["Al", 0.051, 0.004, 13.557], ["Al", 4.341, 7.393, 13.586], ["Al", 5.723, 4.963, 13.608], ["Al", 5.704, 0.029, 13.64], ["Al", 1.527, 7.335, 13.585], ["Al", 1.398, 2.344, 13.52], ["Al", -2.69, 9.841, 13.557], ["Al", 2.868, 4.892, 12.0], ["Al", -1.224, 12.309, 11.939], ["Al", -1.252, 7.351, 11.949], ["Al", 7.094, 2.36, 12.349], ["Al", 2.977, 9.844, 12.379], ["Cu", 2.936, 7.399, 11.474], ["Cu", 2.87, 2.439, 11.432], ["Cu", -1.226, 9.827, 11.453], ["Cu", -1.315, 4.831, 11.484], ["Cu", 2.982, 12.274, 11.48], ["Cu", 5.007, 6.116, 11.469], ["Cu", 4.978, 1.195, 11.474], ["Cu", 0.881, 8.643, 11.468], ["Cu", 0.753, 3.63, 11.434], ["Cu", -3.345, 11.024, 11.428], ["Cu", -1.314, 7.577, 16.849], ["Al", 2.967, 12.11, 16.562], ["Cu", -1.229, 12.119, 16.821], ["Al", 2.875, 3.959, 16.887]]}, "run_times": ["r²SCAN relaxation of a bulk crystal, in our DFT code, 2 runs (6 atoms): 15 to 16 s each on 16 vCPUs (AMD EPYC).", "r²SCAN relaxation of a bulk crystal, in our DFT code (2 atoms): 6 s on 8 vCPUs (AMD EPYC).", "r²SCAN relaxation of the bulk crystals on their common plane lattice, in our DFT code (2 atoms): 106 s on 16 vCPUs (AMD EPYC).", "search for the stack's forms with the learned potentials PET-MAD-XS and PET-MAD, 6 runs (310 to 316 atoms): 1,285 to 4,538 s each on 32 vCPUs (AMD EPYC, Intel Xeon).", "r²SCAN relaxation of the stack, in our DFT code, 9 runs (310 to 316 atoms): 33 to 65 s each on one H100.", "r²SCAN single point of a strained bulk crystal, in our DFT code, 2 runs (6 atoms): 98 to 104 s each on 16 vCPUs (AMD EPYC).", "r²SCAN single point, in our DFT code, 3 runs (227 to 310 atoms): 120 to 175 s each on one H100.", "r²SCAN relaxation of one of the parted halves, in our DFT code (227 atoms): 54 s on one H100.", "PBEsol relaxation of a bulk crystal, in our DFT code, 2 runs (6 atoms): 12 to 13 s each on 16 vCPUs (AMD EPYC).", "PBEsol single point, in our DFT code, 2 runs (227 to 310 atoms): 65 to 103 s each on one H100.", "RPBE relaxation of a bulk crystal, in our DFT code, 2 runs (6 atoms): 21 s each on 16 vCPUs (AMD EPYC).", "RPBE single point, in our DFT code, 2 runs (227 to 310 atoms): 65 to 101 s each on one H100.", "r²SCAN relaxation of one of the parted halves, in our DFT code (80 atoms): 235 s on 16 vCPUs (Intel Xeon).", "r²SCAN single point, in our DFT code (80 atoms): 2,468 s on 16 vCPUs (Intel Xeon).", "PBEsol single point, in our DFT code (80 atoms): 1,176 s on 16 vCPUs (Intel Xeon).", "RPBE single point, in our DFT code (80 atoms): 731 s on 16 vCPUs (AMD EPYC).", "PBEsol single point of a strained bulk crystal, in our DFT code (6 atoms): 62 s on 16 vCPUs (AMD EPYC).", "RPBE single point of a strained bulk crystal, in our DFT code (6 atoms): 67 s on 16 vCPUs (AMD EPYC).", "r²SCAN transmission in our DFT code, 2 runs (460 atoms): 213 to 225 s each on one H100.", "PBEsol transmission in our DFT code (460 atoms): 192 s on one H100.", "LAK transmission in our DFT code (460 atoms): 273 s on one H100."]}